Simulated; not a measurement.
{"formula": "BaBi7Ti6O24", "space_group": "P1", "property": "band gap and magnetic moments under pressure", "method": {"name": "r²SCAN, from cells of slightly less and more volume with the shape and atoms relaxed, at 0 K", "program": "dft", "known_error": "In our tests of r²SCAN on nine mostly stiff crystals without moments, the gap's dE/d ln V was on average 1.0 eV from the measured one and its dE/dP 7 meV per GPa, though a soft crystal's error per GPa can be many times that, and those tests say nothing of a magnet's slopes."}, "notes": ["The slopes leave out spin–orbit coupling, which can change them.", "The remaining notes are on the crystal's structure and ground state.", "r²SCAN can choose the wrong magnetic order, or give one to a crystal that really has none."], "caution": "Some of these results are doubtful; see the notes after them.", "values": {"gap_slope_with_pressure_meV_per_GPa": -24.2, "gap_slope_with_log_volume_eV": 2.02, "least_direct_gap_slope_with_log_volume_eV": 0.79, "log_moment_slope_with_log_volume": null, "hydrostatic_bulk_modulus_GPa": 83.8}, "structure": {"cell": {"a": 5.39, "b": 5.407, "c": 17.317, "alpha": 99.02, "beta": 90.39, "gamma": 90.18}, "sites": [["Ba", "1a", 0.0038, -0.0096, -0.0021], ["Bi", "1a", 0.0101, 0.7908, 0.6893], ["Bi", "1a", 0.4817, 0.2895, 0.6898], ["Bi", "1a", 0.4819, 0.5859, 0.2638], ["Bi", "1a", 0.5123, 0.7045, 0.5396], ["Bi", "1a", 0.5247, 0.4523, 0.9695], ["Bi", "1a", 0.9723, 0.2062, 0.5395], ["Bi", "1a", 0.9887, 0.106, 0.2525], ["Ti", "1a", 0.0039, 0.425, 0.8539], ["Ti", "1a", 0.476, 0.1922, 0.3802], ["Ti", "1a", 0.4809, 0.0675, 0.1294], ["Ti", "1a", 0.4889, 0.9131, 0.8538], ["Ti", "1a", 0.9904, 0.5686, 0.1279], ["Ti", "1a", 0.988, 0.7039, 0.3809], ["O", "1a", 0.0132, 0.3707, 0.7524], ["O", "1a", 0.069, 0.6862, 0.253], ["O", "1a", 0.178, 0.0167, 0.3818], ["O", "1a", 0.1783, 0.291, 0.1349], ["O", "1a", 0.2361, 0.0196, 0.6171], ["O", "1a", 0.2392, 0.6915, 0.8822], ["O", "1a", 0.2677, 0.795, 0.12], ["O", "1a", 0.2508, 0.1978, 0.8856], ["O", "1a", 0.2509, 0.5196, 0.6174], ["O", "1a", 0.2811, 0.5102, 0.3768], ["O", "1a", 0.4134, 0.169, 0.2541], ["O", "1a", 0.4758, 0.8748, 0.7522], ["O", "1a", 0.5172, 0.0856, 0.0249], ["O", "1a", 0.5593, 0.2585, 0.482], ["O", "1a", 0.6942, 0.9124, 0.3441], ["O", "1a", 0.6971, 0.395, 0.1631], ["O", "1a", 0.7363, 0.0232, 0.6176], ["O", "1a", 0.7357, 0.1961, 0.8845], ["O", "1a", 0.734, 0.6798, 0.8816], ["O", "1a", 0.7715, 0.8879, 0.1486], ["O", "1a", 0.7498, 0.5233, 0.6175], ["O", "1a", 0.7572, 0.4292, 0.3458], ["O", "1a", 0.9219, 0.7587, 0.4834], ["O", "1a", 0.9192, 0.5044, 0.0227]], "relaxed_in": "r²SCAN", "starting_structure": "a guess, made by putting other elements into another crystal's structure, and relaxing or resizing it with learned potentials"}, "ground_state": {"method": "r²SCAN", "program": "dft", "energy_above_hull_meV_per_atom": 20, "band_gap_eV": 0.29, "band_gap_with_spin_orbit_eV": 0.29, "magnetic_order": "ferromagnetic", "kind_of_order_is_decided_in_this_method": false}, "notes_on_the_results": {"notes": ["With 1% less and more volume (steps of 0.01 in ln V), and the shape and atoms relaxed, in the same magnetic order, the pressure changes by +0.87 and −0.81 GPa, which is a bulk modulus of 83.8 GPa. Each 1% of volume changes a by 0.20%, b by 0.28% and c by 0.50%, and the angles too.", "The r²SCAN gap changes by −21 meV when squeezed and by +20 meV when stretched, so dE/d ln V is 2.02 eV and dE/dP is −24.2 meV per GPa.", "The least direct gap changes by −8 meV when squeezed and by +8 meV when stretched, so its dE/d ln V is 0.79 eV and its dE/dP is −9.4 meV per GPa.", "The moments are too weak for a slope, at 0.031 μB per atom. From the squeezed cell to the stretched one, the integral of the spin density's size is 0.031, 0.031 and 0.031 μB per atom.", "A slope of under 1 eV in the volume is within the method's error, so even its sign is unsure.", "The remaining notes are on the crystal's structure and ground state.", "The magnetic order is undecided, since the lowest states are too close to rank with confidence.", "The gap depends on the order: in r²SCAN and on the same k-points, another state, with opposed spins and no net moment, has a gap that is 0.17 eV wider.", "The ground state's band edges weren't searched for again with spin–orbit coupling, so its gap with that may be too wide.", "In r²SCAN, a gap as narrow as this crystal's is often half the real one, or less."]}, "run_times": {"this_property": ["r²SCAN relaxation in a fixed cell, 11 runs (38 atoms, 84 k-points, spin-polarised): from 5.5 min (4 steps) to 26 min (11 steps) on 16 vCPUs, summing to 2.4 h.", "r²SCAN single point with band energies, 3 runs (38 atoms, 84 k-points, bands at 186 k-points, spin-polarised): 3.5 to 8.0 min each on 16 vCPUs, summing to 19 min.", "Together these used 43 vCPU-hours."]}}